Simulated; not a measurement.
{"formula": "Ti2GaN", "space_group": "P6_3/mmc", "property": "core-level shift in X-ray photoemission", "of": {"line": "Ga 2p", "reference": "gallium, in space group 64"}, "method": {"name": "r²SCAN without spin–orbit coupling, with a core electron lifted to the Fermi level on one atom in a supercell of 72 atoms, and the valence electrons relaxed (ΔSCF). Our own script subtracts the reference crystal's result", "program": "VASP 6.6.1", "known_error": "In our tests on 43 lines of metals it missed the measured shifts by 0.3 eV on average, and Pd's and Pt's in intermetallics were about 0.6 too high."}, "notes": ["A positive shift is a higher binding energy than the reference's. The initial-state part is from the level's depth in the ground state, and the screening part is positive where the hole is screened less well than in the reference. Satellites, vibrations and surfaces are left out.", "The level's depth is from the crystal's own cell, and the screening part from two runs of the supercell with the same settings, with the hole and without. There the hole's atom is a species of its own, and the others may have softer PAW files.", "The reference was calculated at its measured structure."], "values": {"binding_energy_from_the_fermi_level_eV": 1116.05, "binding_energy_shift_eV": -0.35, "initial_state_part_eV": -0.4, "screening_part_eV": 0.06, "counted_from": "the Fermi level", "reference_counted_from": "the Fermi level"}, "structure": {"cell": {"a": 2.998, "c": 13.253}, "sites": [["Ti", "4f", "1/3", "2/3", 0.5869], ["Ga", "2c", "1/3", "2/3", 0.25], ["N", "2a", 0, 0, 0]], "relaxed_in": "r²SCAN", "starting_structure": "a calculated one from the Materials Project"}, "ground_state": {"method": "r²SCAN", "program": "our DFT code", "energy_above_hull_meV_per_atom": 0, "magnetic_order": "none"}, "run_times": {"this_property": ["VASP, r²SCAN ground state with its core levels, 2 runs: 1.7 min (8 atoms, 1,156 k-points) and 2.0 min (4 atoms, 2,700 k-points) on 16 vCPUs (AMD EPYC).", "VASP, r²SCAN ΔSCF core-level binding energy from a ground state and a core-hole run, 2 runs: 2.7 min (32 atoms, 36 k-points) and 11 min (72 atoms, 48 k-points) on 16 vCPUs.", "Together these used 4.6 vCPU-hours.", "Its runs, timed or not, include those on its reference."]}}